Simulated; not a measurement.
{"material": "amorphous SiO₂/largely crystalline HfO₂ with an oxide layer of P, at 10.9×10¹⁴ cations/cm²", "family": "thinner and thicker dipole layers between amorphous silica and largely crystalline hafnia", "design": {"dopant": "P", "codopant": null, "share": 50, "cations": 12}, "added_cations_1e14_per_cm2": {"P": 10.88}, "method": "Learned potentials made this structure. NEP89 quenched the two films, and PET-MAD relaxed them, and then, with every mass set to 25 u, melted the middle of the stack at 5000 K, held it at 3200 K for 4.5 ps, cooled it to 1400 K in 9 ps and then to 100 K, and relaxed it. r²SCAN at 500 eV (PAW, Γ point, dipole correction) then relaxed it for up to 12 steps, towards 0.12 eV/Å. Atoms tagged 0 stayed where the potentials put them, and those tagged 2 moved as one body. The undoped stacks' and crystalline oxides' values were calculated beforehand in the DFT code, with the same PAW files. A threshold shift is the vacuum step of a blank, which is the same stack with a layer of HfO₂, less this stack's. In trials with P alone, at eight cations a cell, no chain of bonds joined the silica to the hafnia in 3 of 16 cells. The shift of such a cell is that of two separate faces with the oxide between them, and not of a bonded gate stack. The blank's layer has as many cations as this one. What HSE06 adds to the blank is taken from a blank with eight. No cell was tested for whether bonds still join the silica to the hafnia.", "check_against_measurements": "At this dose the method failed its check. With La, Al and Y, mean shifts from the blank were 0.37 V off, where predicting no shift gives 0.29, though the three came out in the measured order. From the stack with no layer, which wasn't the check's zero, they were 0.20 V off. The measured values were interpolated or scaled from other doses, and the other elements and quantities are unchecked at this one. No measured shift was compared for P.", "limits": "There is no silicon channel, gate metal or fixed charge, and the layer was put at the interface by hand. The potentials have no explicit long-range electrostatics. PET-MAD's energies favour large dipoles more than r²SCAN's do, so it probably exaggerates differences between layers. The slab's free faces can set its gap. The melt's height is fixed by an assumed volume for each oxide, which the added thickness mostly repeats.", "note": "This is one small glass. Its step scatters from glass to glass by 0.6 to 1.2 V, depending on the layer, so only the mean of many is a prediction. A state's shares are as the DFT code divides it among the atoms, and another division would give other shares.", "zero_of_the_shifts": "The blank only adds HfO₂ to HfO₂, which should shift nothing, yet its vacuum step lies 0.41 ± 0.05 V from that of the stack with no layer, for an unknown cause. So the zero of these shifts is unsure by about that much, and those from the blank were mostly more negative than the measured ones.", "threshold_shift_of_all_cells_V": {"mean": -1.039, "standard_error": 0.156, "cells": 119, "mean_from_the_stack_with_no_layer": -0.634}, "r2SCAN": {"vacuum_step_hafnia_less_silica_eV": -0.647, "slab_gap_eV": 3.886, "highest_filled_state_shares": {"O": 0.95, "Si": 0.0, "Hf": 0.05, "P": 0.0}, "lowest_empty_state_shares": {"O": 0.39, "Si": 0.0, "Hf": 0.61, "P": 0.0}, "threshold_shift_V": -1.067, "largest_force_left_eV_per_angstrom": 0.113, "dopants": {"P": {"effective_coordination_number": 3.85, "oxygen_bond_angstrom": 1.532, "share_of_its_oxygens_on_Si": 0.15, "share_of_its_oxygens_on_Hf": 0.5}}, "Si_O_Si_bridges": 45, "oxygens_on_one_Si": 6, "O_O_bonds": 0}, "structure_from_the_learned_potentials": {"cell_angstrom": [10.5, 10.5, 32.0], "elements": "O Si Si O O Si Si O O Si O O O O O O Si Si O O O O O Si O O O O O Si O O Si Si Si O O O O O Si O Si O O Si O Si O O O O O O Si Si Si O Si O Si O O O O O Si Si Si O O O O O O O Hf O O Hf Hf O Hf O Hf O O Hf O O O Hf O O Hf O Hf O O Hf O O O O Hf O O O Hf Hf O O O Hf O Hf O Hf O O O Hf O Hf O Hf O O O Hf O O Hf O O Hf O Hf O O O Hf O O O P O P P O O P O O O O O O O O O O O O O P O P P P O O O P O O O O O O O P O P P O", "tags": "011101101001001000001100111100000101100011010011010001100011010011011000122121121211212112122221111211222212211222212111211221121211122122112122111111111111111111111111111111111111111111", "positions_angstrom": [[3.617, 1.126, 7.281], [1.932, 10.465, 9.926], [7.801, 0.5, 11.409], [6.295, 0.27, 10.723], [2.63, 7.328, 5.454], [7.081, 6.087, 11.723], [4.052, 1.076, 13.489], [6.095, 4.151, 5.691], [7.782, 7.283, 12.562], [1.507, 3.139, 6.077], [9.418, 0.23, 5.908], [1.97, 8.755, 9.663], [2.141, 4.634, 5.838], [0.182, 6.115, 5.9], [5.969, 2.882, 10.107], [10.441, 2.784, 5.744], [6.279, 2.517, 5.881], [1.749, 6.162, 6.23], [7.219, 9.412, 6.76], [8.988, 1.961, 7.831], [3.102, 4.245, 14.695], [8.771, 1.186, 10.323], [2.459, 2.173, 5.18], [8.832, 9.543, 6.86], [6.652, 4.919, 12.828], [4.248, 8.577, 10.98], [9.678, 7.636, 10.816], [2.398, 7.998, 12.888], [9.32, 8.074, 6.464], [2.61, 7.685, 8.55], [4.846, 8.746, 6.221], [6.202, 2.205, 7.48], [6.778, 5.261, 6.682], [9.084, 8.217, 12.237], [9.443, 6.507, 6.836], [0.6, 0.726, 9.429], [7.197, 1.779, 12.276], [1.699, 2.822, 7.672], [9.465, 6.393, 8.467], [7.808, 2.2, 5.43], [1.149, 7.292, 13.617], [5.815, 6.567, 10.849], [3.26, 8.761, 5.997], [5.406, 1.095, 14.416], [5.09, 1.649, 5.165], [9.194, 1.832, 6.206], [2.975, 1.211, 9.577], [3.177, 9.151, 12.093], [9.324, 9.931, 8.359], [8.154, 5.503, 10.659], [3.969, 6.852, 8.863], [2.619, 8.9, 7.475], [6.53, 4.688, 8.181], [2.146, 10.287, 11.524], [5.851, 1.779, 11.286], [3.077, 2.262, 8.308], [6.088, 8.315, 7.127], [6.265, 6.781, 6.637], [9.501, 6.197, 10.074], [3.928, 10.005, 13.245], [3.602, 1.123, 5.65], [4.47, 1.874, 12.136], [8.343, 5.433, 6.337], [1.749, 6.509, 7.838], [8.534, 9.731, 12.063], [10.256, 8.098, 13.356], [5.746, 3.326, 8.558], [9.561, 0.895, 8.972], [5.037, 7.621, 9.903], [5.972, 8.356, 8.76], [3.092, 10.142, 5.147], [4.138, 3.494, 8.408], [2.344, 5.68, 17.209], [0.282, 7.942, 24.829], [0.33, 9.693, 26.784], [1.634, 9.863, 23.169], [1.696, 9.691, 25.309], [7.966, 1.683, 20.365], [9.513, 8.011, 22.238], [6.945, 2.684, 25.328], [2.09, 4.288, 21.843], [5.534, 0.939, 24.839], [5.871, 4.491, 22.571], [5.856, 3.822, 20.62], [9.537, 4.436, 26.42], [2.706, 5.504, 20.118], [8.389, 9.689, 26.849], [9.921, 2.144, 20.98], [6.618, 6.252, 23.242], [8.056, 4.434, 25.041], [2.649, 0.356, 20.724], [6.945, 6.186, 25.327], [3.132, 9.689, 26.844], [8.391, 6.189, 26.849], [1.696, 2.69, 25.306], [4.068, 3.289, 18.878], [3.583, 7.325, 20.527], [8.884, 2.201, 16.69], [3.958, 4.573, 22.445], [6.948, 9.686, 25.323], [4.9, 1.078, 22.131], [6.204, 0.079, 18.745], [5.575, 2.685, 26.8], [5.53, 4.434, 24.841], [1.695, 6.191, 25.309], [2.811, 7.942, 25.025], [10.058, 3.935, 21.712], [8.06, 7.936, 25.036], [9.535, 7.938, 26.419], [2.168, 4.08, 18.549], [8.561, 5.952, 18.206], [5.531, 7.93, 24.841], [8.39, 2.684, 26.853], [9.537, 0.938, 26.418], [5.576, 6.183, 26.8], [7.674, 1.411, 18.274], [0.28, 4.44, 24.828], [3.074, 0.824, 22.701], [1.208, 5.894, 22.615], [8.953, 0.243, 14.972], [0.332, 2.691, 26.785], [10.14, 9.71, 22.897], [0.237, 10.384, 20.944], [4.278, 4.439, 26.422], [5.574, 9.687, 26.79], [7.032, 6.298, 19.516], [9.119, 0.903, 22.46], [2.814, 0.939, 25.023], [4.527, 8.744, 19.358], [4.278, 7.938, 26.422], [5.542, 6.783, 20.934], [1.536, 3.096, 20.25], [6.897, 0.961, 22.136], [2.809, 4.443, 25.025], [0.331, 6.189, 26.786], [5.848, 8.049, 22.639], [0.284, 0.944, 24.827], [4.28, 0.938, 26.42], [5.56, 5.278, 18.622], [6.976, 9.702, 23.237], [8.062, 0.937, 25.033], [9.87, 6.096, 21.699], [3.133, 2.69, 26.836], [3.133, 6.192, 26.841], [6.315, 3.347, 14.748], [1.545, 9.95, 20.223], [10.414, 2.28, 14.67], [1.728, 7.003, 16.743], [5.966, 9.265, 19.476], [1.21, 10.267, 18.692], [6.847, 2.763, 23.096], [5.456, 3.822, 19.14], [10.377, 6.532, 19.817], [8.01, 5.651, 21.069], [10.456, 4.814, 15.036], [7.401, 5.606, 15.201], [1.456, 7.049, 15.187], [10.206, 1.784, 18.912], [9.121, 10.253, 18.18], [2.389, 8.216, 17.216], [6.59, 1.35, 16.48], [8.514, 3.665, 13.854], [3.934, 8.217, 22.269], [4.49, 2.628, 16.18], [6.336, 9.492, 20.969], [9.619, 1.32, 15.683], [0.183, 6.927, 17.337], [5.775, 2.091, 15.507], [10.068, 3.737, 14.152], [1.046, 4.706, 11.808], [2.298, 4.099, 11.41], [6.945, 8.207, 18.934], [0.36, 0.747, 16.633], [7.24, 4.536, 14.242], [2.907, 1.738, 14.478], [2.178, 2.922, 16.73], [0.119, 3.671, 12.664], [2.068, 2.492, 22.982], [6.549, 3.054, 18.403], [0.165, 4.577, 18.321], [1.843, 8.488, 20.332], [10.063, 5.961, 18.407], [1.024, 5.912, 12.767], [3.044, 3.015, 15.474], [10.439, 0.49, 18.118], [0.19, 5.162, 10.558]]}, "structure_after_r2SCAN": {"cell_angstrom": [10.5, 10.5, 32.0], "elements": "O Si Si O O Si Si O O Si O O O O O O Si Si O O O O O Si O O O O O Si O O Si Si Si O O O O O Si O Si O O Si O Si O O O O O O Si Si Si O Si O Si O O O O O Si Si Si O O O O O O O Hf O O Hf Hf O Hf O Hf O O Hf O O O Hf O O Hf O Hf O O Hf O O O O Hf O O O Hf Hf O O O Hf O Hf O Hf O O O Hf O Hf O Hf O O O Hf O O Hf O O Hf O Hf O O O Hf O O O P O P P O O P O O O O O O O O O O O O O P O P P P O O O P O O O O O O O P O P P O", "tags": "011101101001001000001100111100000101100011010011010001100011010011011000122121121211212112122221111211222212211222212111211221121211122122112122111111111111111111111111111111111111111111", "positions_angstrom": [[3.617, 1.126, 7.281], [1.976, 10.476, 9.896], [7.922, 0.508, 11.39], [6.433, 0.271, 10.675], [2.63, 7.328, 5.454], [7.144, 6.104, 11.675], [4.222, 1.058, 13.458], [6.095, 4.151, 5.691], [7.827, 7.319, 12.498], [1.507, 3.139, 6.077], [9.418, 0.23, 5.908], [2.0, 8.76, 9.671], [2.141, 4.634, 5.838], [0.182, 6.115, 5.9], [6.033, 2.884, 10.088], [10.441, 2.784, 5.744], [6.279, 2.517, 5.881], [1.749, 6.162, 6.23], [7.219, 9.412, 6.76], [8.988, 1.961, 7.831], [3.611, 4.279, 14.554], [8.913, 1.209, 10.338], [2.459, 2.173, 5.18], [8.832, 9.543, 6.86], [6.751, 4.933, 12.766], [4.339, 8.646, 10.915], [9.747, 7.644, 10.777], [2.476, 8.035, 12.698], [9.32, 8.074, 6.464], [2.61, 7.685, 8.55], [4.846, 8.746, 6.221], [6.202, 2.205, 7.48], [6.778, 5.261, 6.682], [9.157, 8.213, 12.199], [9.443, 6.507, 6.836], [0.667, 0.708, 9.316], [7.307, 1.784, 12.237], [1.699, 2.822, 7.672], [9.465, 6.393, 8.467], [7.808, 2.2, 5.43], [1.287, 7.274, 13.433], [5.867, 6.556, 10.804], [3.26, 8.761, 5.997], [5.613, 1.011, 14.32], [5.09, 1.649, 5.165], [9.194, 1.832, 6.206], [3.022, 1.219, 9.573], [3.263, 9.215, 12.012], [9.324, 9.931, 8.359], [8.256, 5.496, 10.667], [3.969, 6.852, 8.863], [2.619, 8.9, 7.475], [6.53, 4.688, 8.181], [2.208, 10.346, 11.492], [5.967, 1.768, 11.246], [3.077, 2.262, 8.308], [6.088, 8.315, 7.127], [6.265, 6.781, 6.637], [9.57, 6.209, 10.045], [4.015, 10.005, 13.2], [3.602, 1.123, 5.65], [4.591, 1.85, 12.094], [8.343, 5.433, 6.337], [1.749, 6.509, 7.838], [8.654, 9.741, 12.045], [10.339, 8.001, 13.29], [5.746, 3.326, 8.558], [9.609, 0.897, 8.944], [5.059, 7.611, 9.884], [5.972, 8.356, 8.76], [3.092, 10.142, 5.147], [4.138, 3.494, 8.408], [2.706, 5.906, 16.97], [0.787, 8.489, 24.472], [0.836, 10.24, 26.427], [2.155, 10.427, 22.819], [2.202, 10.238, 24.952], [8.43, 2.15, 20.014], [10.058, 8.591, 21.9], [7.45, 3.231, 24.971], [2.528, 4.769, 21.563], [6.039, 1.486, 24.482], [6.378, 5.054, 22.179], [6.541, 4.471, 20.126], [10.042, 4.982, 26.063], [3.089, 5.879, 19.823], [8.894, 10.236, 26.492], [10.442, 2.699, 20.609], [7.11, 6.788, 22.922], [8.562, 4.981, 24.684], [3.213, 0.794, 20.397], [7.45, 6.732, 24.97], [3.637, 10.236, 26.487], [8.896, 6.736, 26.492], [2.201, 3.237, 24.95], [4.515, 3.671, 18.732], [3.971, 7.726, 20.304], [9.239, 2.36, 16.328], [4.467, 4.965, 22.03], [7.454, 10.233, 24.966], [5.437, 1.592, 21.733], [6.664, 0.348, 18.481], [6.08, 3.232, 26.443], [6.035, 4.981, 24.484], [2.2, 6.738, 24.952], [3.316, 8.488, 24.668], [10.632, 4.492, 21.387], [8.565, 8.483, 24.679], [10.04, 8.484, 26.062], [2.595, 4.376, 18.341], [8.941, 6.141, 18.024], [6.036, 8.477, 24.484], [8.895, 3.231, 26.496], [10.043, 1.485, 26.061], [6.081, 6.73, 26.443], [8.098, 1.681, 18.003], [0.785, 4.987, 24.471], [3.613, 1.357, 22.362], [1.759, 6.47, 22.29], [9.339, 0.287, 14.73], [0.838, 3.237, 26.428], [10.661, 10.299, 22.56], [0.773, 10.929, 20.62], [4.784, 4.985, 26.064], [6.08, 10.234, 26.433], [7.386, 6.528, 19.286], [9.668, 1.506, 22.108], [3.319, 1.486, 24.666], [4.951, 9.058, 19.084], [4.784, 8.484, 26.064], [5.913, 7.089, 20.68], [1.985, 3.398, 20.04], [7.419, 1.504, 21.815], [3.315, 4.99, 24.668], [0.836, 6.736, 26.429], [6.324, 8.552, 22.321], [0.79, 1.491, 24.47], [4.785, 1.484, 26.063], [6.0, 5.61, 18.073], [7.478, 10.24, 22.886], [8.567, 1.484, 24.676], [10.348, 6.652, 21.441], [3.638, 3.237, 26.479], [3.638, 6.739, 26.484], [6.627, 3.239, 14.513], [2.069, 10.43, 19.924], [10.718, 2.352, 14.316], [2.039, 7.194, 16.487], [6.414, 9.529, 19.184], [1.749, 10.722, 18.386], [7.348, 3.318, 22.718], [5.923, 4.212, 18.711], [10.781, 6.985, 19.526], [8.484, 6.157, 20.881], [10.729, 4.885, 14.693], [7.701, 5.486, 15.111], [1.761, 7.086, 14.949], [10.702, 2.203, 18.529], [9.626, 10.584, 18.027], [2.663, 8.449, 16.895], [7.018, 1.335, 16.233], [8.776, 3.74, 13.516], [4.408, 8.701, 21.97], [4.858, 2.602, 16.079], [6.815, 9.788, 20.655], [9.978, 1.416, 15.383], [0.501, 7.1, 17.037], [6.096, 2.033, 15.34], [10.327, 3.795, 13.828], [1.275, 4.763, 11.524], [2.528, 4.218, 11.043], [7.334, 8.43, 18.638], [0.753, 0.961, 16.318], [7.483, 4.494, 14.086], [3.146, 1.792, 14.459], [2.567, 3.111, 16.627], [0.399, 3.694, 12.353], [2.577, 2.995, 22.687], [6.89, 3.285, 17.987], [0.575, 4.872, 18.244], [2.292, 8.955, 20.057], [10.436, 6.243, 18.214], [1.273, 5.938, 12.508], [3.438, 3.09, 15.379], [10.914, 0.854, 17.844], [0.331, 5.215, 10.354]]}, "run_times": ["melt and quench of 2 cells with the learned potential PET-MAD, 64 runs (186 atoms): 3,452 to 8,199 s each on 4 vCPUs (AMD EPYC, Intel Xeon).", "r²SCAN relaxation, 126 runs (186 atoms): 158 to 898 s each on 16 vCPUs (AMD EPYC, Intel Xeon).", "HSE06 single point, 4 runs (186 atoms): 742 to 1,096 s each on 16 vCPUs (AMD EPYC)."]}